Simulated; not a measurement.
{"formula": "Y6AsP5", "space_group": "C2/m", "property": "relaxed structure and formation energy", "method": {"name": "r²SCAN", "program": "dft", "known_error": "On compounds other than oxides and halides in our tests, it missed measured formation enthalpies by 0.06 eV per atom and volumes by 1.6% on average. Its competing phases and elements may have used any of our builds. Put on one zero, their energies agreed within 0.13 meV per atom in nine of ten, but about one magnetic run in fifty ended in another state."}, "notes": ["A learned potential took the relaxation's first steps, and DFT finished it. No distortion of lower symmetry was looked for, except any that an order of spins or orbitals brings, so the crystal may be unstable against one.", "The hull is built from a list of measured and predicted phases of these elements, in the same method. Most of those were relaxed by a learned potential and then loosely by DFT, which in a few left the potential's cell as it was.", "In our tests the cohesive energies of 22 transition metals missed by 0.4 eV per atom on average, and a compound carries its elements' errors in proportion.", "The states at the Fermi level are averaged over about 0.1 eV.", "A label such as Y1 counts that element's sites, in the structure's order.", "The formation energy is relative to hcp Y (ferromagnetic in r²SCAN, unlike the real metal; the moments lower that metal by about 40 meV per Y atom), black As (not its usual form) and black P (measured enthalpies usually start from red P or else from white P, which lies higher).", "Our list of phases has no other structure of this formula, so none was compared."], "structure": {"cell": {"a": 6.991, "b": 12.108, "c": 6.987, "beta": 109.47}, "sites": [["Y", "4i", 0.2531, 0, 0.748], ["Y", "8j", 0.2475, 0.3315, 0.7481], ["As", "2a", 0, 0, 0], ["P", "2d", 0, 0.5, 0.5], ["P", "4g", 0, 0.3333, 0], ["P", "4h", 0, 0.166, 0.5]], "relaxed_in": "r²SCAN", "before_relaxation": {"source": "a calculated one from the Alexandria database", "space_group": "C2/m", "cell": {"a": 6.988, "b": 12.098, "c": 6.984, "beta": 109.48}, "sites": [["Y", "4i", 0.2537, 0, 0.7478], ["Y", "8j", 0.247, 0.3311, 0.7477], ["As", "2a", 0, 0, 0], ["P", "2d", 0, 0.5, 0.5], ["P", "4g", 0, 0.3333, 0], ["P", "4h", 0, 0.1657, 0.5]]}}, "values": {"formation_energy_eV_per_atom": -1.86, "energy_above_hull_meV_per_atom": 2, "cohesive_energy_eV_per_atom": 5.57, "band_gap_eV": 0.0, "states_at_fermi_level_per_eV_per_atom": 0.07, "unenhanced_sommerfeld_coefficient_mJ_per_K2_per_mol_of_atoms": 0.18, "density_g_per_cm3": 4.55, "volume_Å3_per_atom": 23.24, "magnetic_order": "none", "dimensions_of_bonding": 3, "is_polar": false, "nearest_neighbours_Å": {"Y–P": 2.82, "Y–As": 2.88}, "neighbours": {"Y1": "5 P (1 at 2.82 and 4 at 2.85 Å) and 1 As at 2.88 Å [YP₅As octahedron]", "Y2": "5 P (1 at 2.83, 2 at 2.85 and 2 at 2.86 Å) and 1 As at 2.88 Å [YP₅As octahedron]", "As": "6 Y at 2.88 Å", "P1": "6 Y (2 at 2.82 and 4 at 2.86 Å)", "P2": "6 Y at 2.85 Å", "P3": "6 Y (2 at 2.83, 2 at 2.85 and 2 at 2.86 Å)"}, "shortest_distances_of_other_pairs_Å": {"Y–Y": 4.0}, "lowest_mixture_of_other_formulas": [{"formula": "YP", "space_group": "Fm-3m", "share_of_atoms": 0.833, "formation_energy_eV_per_atom": -1.872, "structure_is_from": "the Materials Project"}, {"formula": "YAs", "space_group": "Fm-3m", "share_of_atoms": 0.167, "formation_energy_eV_per_atom": -1.816, "structure_is_from": "the Materials Project"}], "energy_above_that_mixture_meV_per_atom": 2}, "notes_on_the_results": {"notes": ["Through its 1 As and 5 P, each Y shares edges with 12 Y, and corners with 6 Y (Y–P/As–Y 179 to 180°).", "No lower state came from starting with parallel spins.", "It has no gap, as the valence and conduction bands overlap, by at least 0.54 eV."]}, "run_times": {"relaxation_and_ground_state": ["The learned potential PET-MAD, first guess at the structure, which DFT may not use (12 atoms): 15 s on 4 vCPUs (AMD EPYC).", "r²SCAN single point, 2 runs (12 atoms): 10 s (5×5×5 k-mesh, light settings) and 15 s (36 k-points, spin-polarised) on 4 vCPUs (AMD EPYC).", "r²SCAN single point, 3 runs (12 atoms): from 8 s (5×5×5 k-mesh, spin-polarised, light settings) to 13 s (288 k-points) on 16 vCPUs (AMD EPYC), summing to 30 s.", "r²SCAN relaxation (12 atoms, 135 k-points, 4 steps): 12 s on 16 vCPUs (AMD EPYC).", "r²SCAN single point with band energies, 2 runs (12 atoms, 192 k-points): 7 s (bands at 28 k-points) and 17 s (bands at 230 k-points) on 16 vCPUs (AMD EPYC).", "Together these used 20 vCPU-minutes."]}}